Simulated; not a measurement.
{"formula": "InMoO4", "space_group": "P-3m1", "property": "relaxed structure and formation energy", "method": {"name": "r²SCAN+U (U = 2.7 eV on Mo)", "program": "dft", "known_error": "On oxides and halides with a U in our tests, it missed measured formation enthalpies by 0.03 eV per atom and volumes by 1% on average. Its competing phases and elements may have used any of our builds. Put on one zero, their energies agreed within 0.13 meV per atom in nine of ten, but about one magnetic run in fifty ended in another state."}, "notes": ["A learned potential took the relaxation's first steps, and DFT finished it. No distortion of lower symmetry was looked for, except any that an order of spins or orbitals brings, so the crystal may be unstable against one.", "The hull is built from a list of measured and predicted phases of these elements, in the same method. Most of those were relaxed by a learned potential and then loosely by DFT, which in a few left the potential's cell as it was.", "The energies of the metals with a U, and of O₂, F₂ and Cl₂, each have a shift that is fitted to measured formation enthalpies.", "A label such as In1 counts that element's sites, in the structure's order.", "The formation energy is relative to tetragonal In, Mo's fitted energy and O₂'s fitted energy.", "In our tests on oxides, the gap in r²SCAN with a U missed measured ones by 0.5 eV on average, and was about as often too wide as too narrow."], "structure": {"cell": {"a": 5.861, "c": 7.31}, "sites": [["In", "1a", 0, 0, 0], ["In", "1b", 0, 0, 0.5], ["Mo", "2d", "1/3", "2/3", 0.2462], ["O", "2d", "1/3", "2/3", 1.0111], ["O", "6i", 0.1665, 0.8335, 0.3221]], "relaxed_in": "r²SCAN+U (U = 2.7 eV on Mo)", "before_relaxation": {"source": "a calculated one from the Open Quantum Materials Database", "space_group": "P-3m1", "cell": {"a": 5.831, "c": 7.261}, "sites": [["In", "1a", 0, 0, 0], ["In", "1b", 0, 0, 0.5], ["Mo", "2d", "1/3", "2/3", 0.2367], ["O", "2d", "1/3", "2/3", 0.9963], ["O", "6i", 0.1649, 0.8351, 0.3162]]}}, "values": {"formation_energy_eV_per_atom": -1.814, "energy_above_hull_meV_per_atom": 157, "band_gap_eV": 3.42, "gap_is_direct": false, "least_direct_gap_eV": 3.54, "density_g_per_cm3": 4.2, "volume_Å3_per_atom": 18.12, "magnetic_order": "none", "dimensions_of_bonding": 3, "is_polar": false, "nearest_neighbours_Å": {"Mo–O": 1.72, "In–O": 2.13}, "neighbours": {"In1": "12 O (6 at 2.90 and 6 at 3.38 Å)", "In2": "6 O at 2.13 Å [InO₆ octahedron, angles 87 to 93°]", "Mo": "4 O (1 at 1.72 and 3 at 1.78 Å) [MoO₄ tetrahedron]", "O1": "1 Mo at 1.72 Å and 3 In at 3.38 Å", "O2": "1 Mo at 1.78 Å and 2 In at 2.13 and 2.90 Å"}, "shortest_distances_of_other_pairs_Å": {"In–In": 3.66, "In–Mo": 3.83}, "lowest_mixture_of_other_formulas": [{"formula": "In2Mo3O12", "space_group": "P2_1/c", "share_of_atoms": 0.472, "formation_energy_eV_per_atom": -1.947, "structure_is_from": "the Materials Project"}, {"formula": "In2O3", "space_group": "Ia-3", "share_of_atoms": 0.278, "formation_energy_eV_per_atom": -1.94, "structure_is_from": "the Materials Project"}, {"formula": "MoO2", "space_group": "P4_2/mnm", "share_of_atoms": 0.25, "formation_energy_eV_per_atom": -2.052, "structure_is_from": "the Materials Project"}], "energy_above_that_mixture_meV_per_atom": 157}, "notes_on_the_results": {"notes": ["Through its 12 O, In1 shares faces with 2 In, and edges with 6 In and 6 Mo. Through its 6 O, In2 shares faces with 2 In, and corners with 6 Mo. Through its 4 O, Mo shares edges with 3 In, and corners with 3 In.", "Another structure of this formula, one from Alexandria in space group Cmmm, lies 149 meV per atom below the crystal. That structure has a formation energy of −1.963 eV per atom and 12.1 Å³ per atom, and is listed with 6 atoms in its primitive cell. On its own mesh of k-points, that structure's gap is 1.6 eV in r²SCAN+U (a full calculation may find another magnetic order, and a gap that differs by about 1 eV).", "No moments survive from a start with parallel spins.", "Occupations of the d shells' natural orbitals, out of 1 for each spin, with U = 2.7 eV on Mo: Mo, 0.41 × 2, 0.40, 0.38 × 2 in both spins.", "The band gap is indirect, from A to a point near k = (0.45, 0, 0.34). The least direct gap lies at L. Here k is in the reciprocal axes of the conventional cell."]}, "run_times": {"relaxation_and_ground_state": ["The learned potential PET-MAD, first guess at the structure, which DFT may not use (12 atoms): 16 s on 4 vCPUs (Intel Xeon).", "r²SCAN+U single point (12 atoms, 48 k-points, spin-polarised): 11 s on 4 vCPUs (AMD EPYC).", "r²SCAN+U relaxation (12 atoms, 48 k-points, 7 steps): 14 s on 4 vCPUs (AMD EPYC).", "r²SCAN+U relaxation (12 atoms, 240 k-points, 2 steps): 8 s on 16 vCPUs (AMD EPYC).", "r²SCAN+U single point with band energies, 2 runs (12 atoms, 240 k-points): 12 s (bands at 40 k-points) and 14 s (bands at 22 k-points) on 4 vCPUs (AMD EPYC).", "Together these used 6.6 vCPU-minutes."]}}